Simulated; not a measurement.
{"formula": "BaUHfS6", "space_group": "P-31c", "property": "orbital make-up of the electronic states", "method": {"name": "r²SCAN+rVV10, with Löwdin's projections of the states", "program": "our DFT code", "known_error": "In our tests on 61 crystals, our DFT code and VASP agreed within 0.05 eV on a centre and 1 point on a share nine times in ten, but another choice of orbitals often changes a share by 10 to 60% of itself, and typically moves a centre by 0.1 eV, or by 0.3 for an early metal's d and 0.7 for a metal's p."}, "notes": ["Our DFT code projects the states on free atoms' orbitals, made orthogonal by Löwdin's method, and our own script averages over energy, so counts and shares are approximate.", "A shell's centre is the mean energy of the middle 80% of its filled states, over all its element's atoms, and its marks are the means around their 10% and 90% points. Its count includes its share of the bonds, so a formally empty shell has one too.", "Energies are from the valence-band top, and states are counted down to −12 eV, or −17 for Ba 5p, U 6d, Hf 5d and S 3p. A shell may have gaps between its marks, so its centre is a mean and needn't be a level. Weight in a distant band can pull a mark far out, and the centre too.", "In reality the 5f states of U are much changed by spin–orbit coupling and by correlation, which are left out, so their figures are only a rough guide.", "The shares of the highest filled and the lowest empty state are means over any states that are degenerate with them. Those within 0.3 eV can differ, since a flatter band nearby can outweigh that state.", "The rest of the states lies in shells that aren't named, such as most elements' outer s, or in no orbital, as between the atoms. Most metals' empty p shells aren't projected on, so their neighbours' counts and shares take in part of that weight.", "The empty d shell of Ba is projected on for the shares, and not for the counts.", "The d shells of Ba and U are wide enough to take in part of the neighbours' states, so their weight in the filled states can be too high.", "These states are calculated without spin–orbit coupling, which would split Ba 5p and Hf 5d.", "The remaining notes are on the crystal's structure and ground state.", "The gap in r²SCAN+rVV10 is typically 20 to 30% too narrow, by our tests.", "With spin–orbit coupling a gap in r²SCAN+rVV10 is usually too narrow, so it needn't be nearer the real one than the gap without."], "values": {"filled_shells": {"Ba 5p": {"electrons_per_atom": 6.0, "centre_eV": -12.02, "lower_mark_eV": -12.5, "upper_mark_eV": -10.8}, "U 6d": {"electrons_per_atom": 2.9, "centre_eV": null, "lower_mark_eV": null, "upper_mark_eV": -1.2}, "U 5f": {"electrons_per_atom": 2.8, "centre_eV": -1.02, "lower_mark_eV": -2.4, "upper_mark_eV": -0.4}, "Hf 5d": {"electrons_per_atom": 2.6, "centre_eV": null, "lower_mark_eV": null, "upper_mark_eV": -1.2}, "S 3p": {"electrons_per_atom": 4.6, "centre_eV": -1.7, "lower_mark_eV": -3.1, "upper_mark_eV": -0.4}}, "shares_within_0.3_eV_of_the_valence_band_top_percent": {"S 3p": 88, "U 5f": 6, "Ba 5d": 1, "U 6d": 1, "Hf 5d": 1, "the rest": 3}, "shares_within_0.3_eV_of_the_conduction_band_bottom_percent": {"U 5f": 92, "S 3p": 4, "Hf 5d": 2, "Ba 5d": 1, "the rest": 1}, "shares_of_the_highest_filled_state_percent": {"S 3p": 91, "U 5f": 5, "the rest": 4}, "shares_of_the_lowest_empty_state_percent": {"U 5f": 98, "S 3p": 1, "Ba 5d": 1, "the rest": 1}}, "structure": {"cell": {"a": 6.631, "c": 13.194}, "sites": [["Ba", "2b", 0, 0, 0], ["U", "2c", "1/3", "2/3", 0.25], ["Hf", "2d", "2/3", "1/3", 0.25], ["S", "12i", 0.002, 0.3878, 0.6373]], "relaxed_in": "r²SCAN+rVV10", "starting_structure": "a calculated one from the Alexandria database"}, "ground_state": {"method": "r²SCAN+rVV10", "program": "our DFT code", "energy_above_hull_meV_per_atom": 96, "magnetic_order": "none"}, "notes_on_the_results": {"notes": ["Part of U 6d lies far down, among the s bands, which pull its lower mark down to −11.8 eV, and can pull its centre too, which comes out at −4.35 eV, so neither is given as a value.", "Part of Hf 5d lies far down, among the s bands, which pull its lower mark down to −10.7 eV, and can pull its centre too, which comes out at −3.14 eV, so neither is given as a value.", "The highest energy at which Ba 5p holds most of the states is −12.16 eV, with no empty range between that and the next filled states."]}, "run_times": {"this_property": ["Our DFT code, r²SCAN+rVV10 single point with density of states, 2 runs (18 atoms, 75 k-points, 500-point k-mesh for the density of states): 57 to 67 s each on 16 vCPUs (Intel Xeon).", "Of these, the runs added for the analysis of the shells (methods run: r²SCAN+rVV10) used 18 vCPU-minutes.", "Of these, the runs added for the analysis of the band edges (methods run: r²SCAN+rVV10) used 15 vCPU-minutes.", "A calculation may also rest on runs that weren't added for it."]}}